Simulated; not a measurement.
{"formula": "Rb3Cd2ZnF9", "space_group": "P-3m1", "property": "band gap", "method": {"name": "HSE06, without phonons or spin–orbit coupling, but for the values that name the coupling", "program": "dft"}, "notes": ["HSE06's band edges were sought on its k-mesh, at points where the ground state's bands lie at or near their edges, and where its own levels pointed to a narrower gap. So a place that symmetry doesn't fix is usually taken from those bands, and is only rough.", "Coordinates of k are in the reciprocal axes of the conventional cell."], "values": {"band_gap_eV": 5.51, "gap_type": "indirect", "valence_top_at": "A", "conduction_bottom_at": "Γ", "least_direct_gap_eV": 5.91, "least_direct_gap_at": "near k = (0.06, 0, 0.11)", "band_gap_with_spin_orbit_eV": 5.51}, "structure": {"cell": {"a": 6.085, "c": 7.467}, "sites": [["Rb", "1a", 0, 0, 0], ["Rb", "2d", "1/3", "2/3", 0.3326], ["Cd", "2d", "1/3", "2/3", 0.8213], ["Zn", "1b", 0, 0, 0.5], ["F", "3e", 0.5, 0, 0], ["F", "6i", 0.1584, 0.8416, 0.656]], "relaxed_in": "r²SCAN", "starting_structure": "a calculated one from the Alexandria database"}, "ground_state": {"method": "r²SCAN", "program": "dft", "energy_above_hull_meV_per_atom": 1, "band_gap_eV": 4.06, "magnetic_order": "none"}, "notes_on_the_results": {"notes": ["Spin–orbit coupling doesn't change the gap in r²SCAN on this structure, and so is taken not to change HSE06's."], "on_the_method": {"known_error": "In our tests on ten ionic halides to which it gave 4 to 6 eV, HSE06 was 1.1 to 2.6 eV narrower than the measured band gap."}}, "run_times": {"this_property": ["HSE06 single point with band energies (15 atoms, 18 k-points, bands at 3 k-points): 16 s on 16 vCPUs (AMD EPYC).", "r²SCAN+SOC single point with band energies (15 atoms, 36 k-points, with a search for the band edges over many further k-points): 10 s on 16 vCPUs (AMD EPYC).", "Together these used 6.9 vCPU-minutes.", "Of these, the runs added for a study of the band edges with spin–orbit coupling (methods run: r²SCAN+SOC) used 2.7 vCPU-minutes.", "A calculation may also rest on runs that weren't added for it."]}}